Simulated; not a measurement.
{"formula": "Y5Co2B6", "space_group": "R-3m", "property": "Bader charges", "method": {"name": "r²SCAN, with Bader's analysis of the density", "program": "our DFT code", "known_error": "In our tests on over 100 crystals, our DFT code's and VASP's mean charges of an element differed by 0.01 e in the median, and by about 0.3 e at most, in perchlorates, where our DFT code's match a calculation with all the electrons."}, "notes": ["Sites are numbered by element in the order of the structure's list, and are given only where an element's atoms differ by 0.05 e or more.", "A Bader charge is not an oxidation state: in a salt it's usually smaller, and in an alloy it also counts how the atoms share the space.", "Our own script averages the atoms' charges, and gives any maximum of the density on a bond between two like atoms of a non-metal or metalloid to those atoms.", "Electrons between the atoms, as in an electride, count as an atom's unless the density has a maximum there."], "structure": {"cell": {"a": 5.396, "c": 23.345}, "sites": [["Y", "3a", 0, 0, 0], ["Y", "6c", 0, 0, 0.2512], ["Y", "6c", 0, 0, 0.4164], ["Co", "6c", 0, 0, 0.1207], ["B", "18g", 0.332, 0, 0.5]], "relaxed_in": "r²SCAN", "starting_structure": "a calculated one, made by putting other elements into a structure from the Materials Project or the Crystallography Open Database and relaxing it with the learned potential PET-OMat"}, "values": {"mean_charges_e": {"Y": 1.2, "Co": -0.82, "B": -0.58}, "charges_of_unlike_sites_e": {"Y1": 1.05, "Y2": 1.23, "Y3": 1.26}, "mean_basin_volumes_Å3": {"Y": 19.4, "Co": 18.1, "B": 8.8}, "electrons_outside_the_atoms_per_formula_unit": 0.9}, "ground_state": {"method": "r²SCAN", "program": "our DFT code", "energy_above_hull_meV_per_atom": 0, "magnetic_order": "none"}, "notes_on_the_results": {"notes": ["The density has maxima away from the nuclei, whose 0.90 electrons per formula unit belong to no atom.", "The basins leave out 5% of the cell, where the density is under 0.001 electrons per bohr³ or belongs to no atom."]}, "run_times": {"this_property": ["Our DFT code, r²SCAN single point with Bader charges (13 atoms, 500 k-points): 39 s on 4 vCPUs (AMD EPYC)."]}}